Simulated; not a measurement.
{"formula": "Sc3ZrIr4", "space_group": "R-3m", "property": "optical response and colour of a metal", "method": {"name": "r²SCAN", "program": "dft", "known_error": "In our tests on 21 metals, its reflectance near 633 nm missed the measured one by 4 percentage points in the median, but by 19 to 28 in copper, TiN and AuAl₂, and in an earlier test by 38 in VN."}, "notes": ["The spectrum is that of independent particles, without local fields or spin–orbit coupling. The free electrons' damping isn't calculated, but taken as 0.1 eV. The transitions between bands are smeared by 0.1 eV, and their lifetimes, which would smooth peaks and dips, are left out.", "A reflectance is a flat surface's at normal incidence, and the colour is that of its mirror reflection in daylight. They and ε are means over polarisations. The film is free-standing and has that mean ε, and the sunlight is AM1.5G. The sphere is far smaller than the wavelength, and a value for a range is a mean over photon energy. The dip is the lowest clear local minimum from 390 to 750 nm, and its place is only rough.", "These are the figures of the magnetic order that is given, and can change much with that order. The plasma energy and colour can be far off if the moments are false.", "The lowest plasmon is taken as the first energy at which ε₁ rises through zero with an ε₂ under 2, or under 5 if that zero is sharp. The strongest peak of energy loss can lie far higher. Over 8 eV ε₁ often grazes zero, so the plasmon can be many eV wide, and another zero could have counted. Its energy hasn't been tested against measurement."], "caution": "The crystal's structure or ground state is in some doubt; see the notes after the results.", "values": {"unscreened_plasma_energy_of_free_electrons_eV": 5.05, "least_unscreened_plasma_energy_over_polarisations_eV": 5.0, "polarisation_of_plasmon_and_onset": "none, as they are those of the mean ε", "lowest_plasmon_eV": 12.83, "interband_onset_eV": null, "reflectance_percent": {"450 nm": 34, "550 nm": 44, "633 nm": 57, "650 nm": 59}, "permittivity_at_633_nm": {"ε1": -5.7, "ε2": 13}, "dip_in_reflectance": {"wavelength_nm": 430, "reflectance_percent": 33}, "interband_ε2": {"0.5 eV": 64, "0.75 eV": 38, "1 eV": 26, "1.25 eV": 27, "1.5 eV": 25, "2 eV": 12, "3 eV": 8.4, "5 eV": 17}, "plasmonic_quality_−ε1/ε2_at_633_nm": 0.44, "colour_CIELAB": {"L*": 73, "a*": 8, "b*": 14, "C*": 16}, "sunlight_absorbed_by_an_opaque_piece_percent": 42, "daylight_through_a_10_nm_film_percent": 40, "width_of_hyperbolic_range_eV": 0.0, "absorption_of_a_small_sphere_in_water_um2_per_um3": {"400 to 700 nm": 19, "700 to 1350 nm": 5.4}, "mean_interband_ε2_from_800_to_2500_nm": 33}, "structure": {"cell": {"a": 4.583, "c": 22.445}, "sites": [["Sc", "3a", 0, 0, 0], ["Sc", "6c", 0, 0, 0.252], ["Zr", "3b", 0, 0, 0.5], ["Ir", "6c", 0, 0, 0.1259], ["Ir", "6c", 0, 0, 0.3759]], "relaxed_in": "r²SCAN", "starting_structure": "a calculated one from the Alexandria database"}, "ground_state": {"method": "r²SCAN", "program": "dft", "energy_above_hull_meV_per_atom": 27, "magnetic_order": "ferromagnetic", "kind_of_order_is_decided_in_this_method": false}, "notes_on_the_results": {"notes": ["The free electrons' plasma energy is 5.05 eV (5.1 across c and 5.0 along c). The mean ε₁ first rises through zero at 2.32 eV, but with an ε₂ of 9.0 that is too damped to count as a plasmon. The lowest zero that is sharp, or has little loss, is the plasmon at 12.83 eV.", "Up to 8 eV, the mean ε₂ of the transitions between bands has a local peak of 22 at 4.5 eV. It is already over 1 at 0.3 eV, the lowest energy that is looked at, so no onset is given. A clear window, in which it stays under 1 just above the plasmon, is looked for only where the plasmon lies under 5 eV.", "Between 0.5 and 5 eV, a small sphere of it in water absorbs with its most prominent peak at 2.28 eV, where its cross-section for each volume is 24 μm² per μm³ and ε is −0.67 + 9.2i. By 5 eV that cross-section has risen further, to 31. The sphere's plasmon needs ε₁ near −3.5 and a small ε₂.", "The remaining notes are on the crystal's structure and ground state.", "The magnetic order is undecided, since the lowest states are too close to rank with confidence. DFT often gives a metal weak moments that the real one lacks, so this one's may not be real."]}, "run_times": {"this_property": ["r²SCAN single point with independent-particle optics (8 atoms, 864 k-points, 140 bands, k·p interpolation between the k-points, spin-polarised): 89 s on 16 vCPUs (AMD EPYC)."]}}